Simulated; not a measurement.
{"formula": "Zn2SnGeP4", "space_group": "I-4", "property": "spin–orbit splittings at the band edges", "method": {"name": "r²SCAN with spin–orbit coupling", "program": "dft", "known_error": "In our tests on 11 semiconductors with no atom heavier than tellurium, r²SCAN's split-off energies were typically 5% under the measured ones (in Carrier and Wei, arXiv:cond-mat/0403409), while its gaps are usually too narrow, and its spin splittings have had only one test against measurement (Sakano et al., arXiv:1205.3005)."}, "notes": ["The bands, and so the gap, were made self-consistent with spin–orbit coupling, with no atom moved.", "Coordinates of k are in the reciprocal axes of the conventional cell.", "The remaining notes are on the crystal's structure and ground state.", "The gap in r²SCAN is typically 20 to 30% too narrow, by our tests."], "structure": {"cell": {"a": 5.548, "c": 11.037}, "sites": [["Zn", "2a", 0, 0, 0], ["Zn", "2c", 0, 0.5, 0.25], ["Sn", "2b", 0, 0, 0.5], ["Ge", "2d", 0, 0.5, 0.75], ["P", "8g", 0.2349, 0.2417, 0.8694]], "relaxed_in": "r²SCAN", "starting_structure": "a calculated one from the Open Quantum Materials Database"}, "values": {"r²SCAN_gap_without_the_coupling_eV": 1.4, "r²SCAN_gap_with_the_coupling_eV": 1.38, "valence_top_at": "Γ", "conduction_bottom_at": "zone-boundary point k = (0.5, 0.5, 0)", "valence_split_off_energy_eV": 0.077, "valence_spin_splitting_meV": 0, "valence_spin_splitting_coefficient_α_eV_Å": "under 0.05", "conduction_spin_splitting_meV": 0, "conduction_spin_splitting_coefficient_α_eV_Å": "under 0.05"}, "ground_state": {"method": "r²SCAN", "program": "dft", "energy_above_hull_meV_per_atom": 7, "magnetic_order": "none"}, "notes_on_the_results": {"notes": ["Without the coupling, the valence edge at Γ has three levels within 8.3 meV. With it, the second pair of levels there lies 6.1 meV lower than the first, and the third 80 meV lower. That fits one threefold level which the crystal field has split, with a split-off energy of 77 meV, though the levels' orbitals weren't examined.", "Without the coupling, the conduction edge isn't a threefold level that lies clear of the other bands, so it gets no split-off energy.", "Spins at the valence edge: the band's two branches lie within 1 meV of each other. Near Γ they have no splitting that is linear in k, or one with a coefficient under 0.05 eV Å.", "Spins at the conduction edge: the band's two branches lie within 1 meV of each other. Near the zone-boundary point k = (0.5, 0.5, 0) they have no splitting that is linear in k, or one with a coefficient under 0.05 eV Å."]}, "run_times": {"this_property": ["r²SCAN+SOC single point with band energies (8 atoms, 4×4×4 k-mesh, with a search for the band edges): 77 s on 16 vCPUs (Intel Xeon)."]}}